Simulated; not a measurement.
{"formula": "AgGa2Br8", "space_group": "C2/m", "property": "effective masses", "method": {"name": "r²SCAN+rVV10 without spin–orbit coupling or phonons, as the bare bands' conductivity masses, averaged over each edge's carriers at 300 K", "program": "The DFT code and BoltzTraP2 26.3.1"}, "notes": ["A carrier's mass is the harmonic mean over directions.", "The distance to the next band is the least at one k-point, among the states within 0.1 eV of the edge.", "The moments are held in their order, which a real crystal may have lost at 300 K. Another order, even of nearly the same energy, can halve or double a heavy mass.", "Values are capped at 50 mₑ. A heavier mass is only rough, and the interpolation's noise can make it far too light.", "The remaining notes are on the crystal's structure and ground state.", "r²SCAN+rVV10 can choose the wrong magnetic order, or give one to a crystal that really has none."], "caution": "Some of these results are doubtful; see the notes after them.", "values": {"electron_mass_mₑ": 43, "electron_masses_by_direction_mₑ": {"along b": 24, "at 8° from a": 40, "at 8° from the normal to the ab plane": "over 50"}, "electron_density_of_states_mass_mₑ": 13, "effective_density_of_conduction_states_at_300_K_per_cm3": 1.2e+21, "distance_to_the_next_conduction_band_of_its_spin_eV": 2.88, "hole_mass_mₑ": 18, "hole_masses_by_direction_mₑ": {"at 6° from a": 8.5, "along b": 30, "at 6° from the normal to the ab plane": "over 50"}, "hole_density_of_states_mass_mₑ": 12, "effective_density_of_valence_states_at_300_K_per_cm3": 9.8e+20, "distance_to_the_next_valence_band_of_its_spin_eV": 0.15}, "structure": {"cell": {"a": 12.192, "b": 9.026, "c": 6.455, "beta": 87.25}, "sites": [["Ag", "2a", 0, 0, 0], ["Ga", "4i", 0.2109, 0, 0.345], ["Br", "4i", 0.2019, 0, 0.704], ["Br", "4i", 0.3885, 0, 0.2164], ["Br", "8j", 0.1036, 0.1987, 0.216]], "relaxed_in": "r²SCAN+rVV10", "starting_structure": "a calculated one from the Alexandria database"}, "ground_state": {"method": "r²SCAN+rVV10", "program": "dft", "energy_above_hull_meV_per_atom": 4, "magnetic_order": "antiferromagnetic"}, "notes_on_the_results": {"notes": ["Electrons: 23.9 mₑ along b, 40.0 at 8° from a and 310 at 8° from the normal to the ab plane, with a harmonic mean of 42.8. Their density-of-states mass, with all bands and valleys, is 13.2 mₑ. At the edge's own wavevector, the next band of its spin lies 3.45 eV higher. Among the states within 0.1 eV of the edge, that vertical distance falls to about 2.88 eV.", "Holes: 8.52 mₑ at 6° from a, 30.0 along b and 75 at 6° from the normal to the ab plane, with a harmonic mean of 18.3. Their density-of-states mass, with all bands and valleys, is 11.5 mₑ. At the edge's own wavevector, the next band of its spin lies 0.30 eV lower. Among the states within 0.1 eV of the edge, that vertical distance falls to about 0.15 eV.", "The gap of these bands, 0.48 eV, is well under HSE06's, 1.19, so their edges may be other states than the real ones, or have other shapes.", "The magnetic cell is twice as large as the crystal's primitive cell. That folds the bands, so the next band can be the same one, brought from another wavevector.", "The remaining notes are on the crystal's structure and ground state.", "In r²SCAN+rVV10, a gap as narrow as this crystal's is often half the real one, or less."], "on_the_method": {"known_error": "We have no test on magnets or on bands as narrow as its electrons' and holes', whose masses depend strongly on the functional, and whose real carriers often hop as small polarons."}}, "run_times": {"this_property": ["r²SCAN+rVV10 single point with band energies, 5 runs (22 atoms, 60 k-points, spin-polarised): from 18 s (bands at 1 k-point) to 12 min (bands at 320 k-points) on 16 vCPUs, summing to 17 min.", "BoltzTraP2, band interpolation and Boltzmann transport (22 atoms, 18 bands, 159 irreducible k-points): 4 s on 4 vCPUs (AMD EPYC).", "Together these used 4.5 vCPU-hours."]}}